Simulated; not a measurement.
{"series": "Binding of NO₃⁻, to give Cd(II) with n × nitrate, at a net charge of +2 − n", "what_changes": "the number of ligands, n", "about": "These values are gathered from the members' own records, and the series may have further members that aren't given here. A pair of members is compared in the methods that have both. The methods disagree on it if two put it in opposite orders, each by more than any stated margin, and it's otherwise too close to tell if one is within that margin. Signs are counted likewise. A percentage is null where the mean size is within the margin. Agreement between methods doesn't show that they're right.", "quantities": [{"quantity": "log₁₀ K of binding, with 12 outer waters", "methods_and_checks": ["Single points in def2-TZVPD and SMD water, with any CCSD(T) in a local approximation (DLPNO) and near its basis limit, on B3LYP-D4's structures and vibrations of the lowest forms that a learned potential proposed, at 25 °C. Any CCSD(T) has ωB97M-V's outer waters. All methods share their arrangements, which scatter by about 6 kJ/mol a solute, so small differences between members may be chance. Against 553 binding constants that were measured, or follow from measured constants, ωB97M-V's values with 12 outer waters were 2.5 powers of ten off on average (50% of their mean size), with a mean error of +1.8. The other methods' average misses were: PBE0-D3(BJ) 3.3, r²SCAN-D4 2.9, CCSD(T) 2.5 (on 131). Between like-charged cases that differ only in the ion or the ligand, the 2741 changes were off by 67% of their measured mean size, and 92% of the 1754 of a power of ten or more had the right sign. Within one oxidation state, the 2708 changes were off by 67% of their measured mean size, and 92% of the 1736 of a power of ten or more had the right sign. The check of ωB97M-V, whose marks were 2 powers of ten, 50% and 85%, was missed."], "members": [{"member": "n = 1", "note": "[Cd(H₂O)₇]²⁺ + NO₃⁻ ⇌ [Cd(NO₃)(H₂O)₅]⁺ + 2 H₂O.", "ωB97M-V": 1.4, "PBE0-D3(BJ)": 3.4, "r²SCAN-D4": 2.4}, {"member": "n = 2", "note": "[Cd(NO₃)(H₂O)₅]⁺ + NO₃⁻ ⇌ [Cd(NO₃)₂(H₂O)₄] + H₂O.", "ωB97M-V": 0.9, "PBE0-D3(BJ)": 1.7, "r²SCAN-D4": 1.3}], "agreement": {"margin": 0.5, "all methods": {"on_each_member's_sign": {"agree": 2, "disagree": 0}, "on_each_pair's_order": {"agree": 0, "disagree": 0, "too_close_to_tell": 1}}, "PBE0-D3(BJ) against ωB97M-V": {"on_each_member's_sign": {"agree": 2, "disagree": 0}, "on_each_pair's_order": {"agree": 0, "disagree": 0, "too_close_to_tell": 1}, "mean_difference": 1.4, "mean_absolute_difference_as_percent_of_the_mean_size": 121.7, "mean_absolute_difference_in_changes_between_members_as_percent_of_their_mean_size": null}, "r²SCAN-D4 against ωB97M-V": {"on_each_member's_sign": {"agree": 2, "disagree": 0}, "on_each_pair's_order": {"agree": 0, "disagree": 0, "too_close_to_tell": 1}, "mean_difference": 0.7, "mean_absolute_difference_as_percent_of_the_mean_size": 60.9, "mean_absolute_difference_in_changes_between_members_as_percent_of_their_mean_size": null}}}, {"quantity": "log₁₀ K of binding, with no outer waters", "methods_and_checks": ["Single points in def2-TZVPD and SMD water, with any CCSD(T) in a local approximation (DLPNO) and near its basis limit, on B3LYP-D4's structures and vibrations of the lowest forms that a learned potential proposed, at 25 °C. Each species' form was chosen by ωB97M-V, allowing for outer waters, and so needn't be its lowest without them, or in another method. Against 553 binding constants that were measured, or follow from measured constants, ωB97M-V's values with no outer waters were 9.3 powers of ten off on average (185% of their mean size), with a mean error of +9.3. The other methods' average misses were: PBE0-D3(BJ) 10.0, r²SCAN-D4 10.1, LC-ωPBE-D3(BJ) 10.4, CCSD(T) 9.1 (on 188). Between like-charged cases that differ only in the ion or the ligand, the 2741 changes were off by 121% of their measured mean size, and 93% of the 1754 of a power of ten or more had the right sign. Within one oxidation state, the 2708 changes were off by 120% of their measured mean size, and 93% of the 1736 of a power of ten or more had the right sign. The check of ωB97M-V, whose marks were 2 powers of ten, 50% and 85%, was missed."], "members": [{"member": "n = 1", "note": "[Cd(H₂O)₇]²⁺ + NO₃⁻ ⇌ [Cd(NO₃)(H₂O)₅]⁺ + 2 H₂O.", "ωB97M-V": 3.6, "PBE0-D3(BJ)": 3.5, "r²SCAN-D4": 3.5, "LC-ωPBE-D3(BJ)": 3.9, "CCSD(T)": 5.1}, {"member": "n = 2", "note": "[Cd(NO₃)(H₂O)₅]⁺ + NO₃⁻ ⇌ [Cd(NO₃)₂(H₂O)₄] + H₂O.", "ωB97M-V": 0.8, "PBE0-D3(BJ)": 0.9, "r²SCAN-D4": 1.4, "LC-ωPBE-D3(BJ)": 0.5, "CCSD(T)": 1.3}], "agreement": {"margin": 0.5, "all methods": {"on_each_member's_sign": {"agree": 1, "disagree": 0, "too_close_to_tell": 1}, "on_each_pair's_order": {"agree": 1, "disagree": 0}}, "PBE0-D3(BJ) against ωB97M-V": {"on_each_member's_sign": {"agree": 2, "disagree": 0}, "on_each_pair's_order": {"agree": 1, "disagree": 0}, "mean_difference": 0.0, "mean_absolute_difference_as_percent_of_the_mean_size": 4.5, "mean_absolute_difference_in_changes_between_members_as_percent_of_their_mean_size": 7.1}, "r²SCAN-D4 against ωB97M-V": {"on_each_member's_sign": {"agree": 2, "disagree": 0}, "on_each_pair's_order": {"agree": 1, "disagree": 0}, "mean_difference": 0.25, "mean_absolute_difference_as_percent_of_the_mean_size": 15.9, "mean_absolute_difference_in_changes_between_members_as_percent_of_their_mean_size": 25.0}, "LC-ωPBE-D3(BJ) against ωB97M-V": {"on_each_member's_sign": {"agree": 1, "disagree": 0, "too_close_to_tell": 1}, "on_each_pair's_order": {"agree": 1, "disagree": 0}, "mean_difference": 0.0, "mean_absolute_difference_as_percent_of_the_mean_size": 13.6, "mean_absolute_difference_in_changes_between_members_as_percent_of_their_mean_size": 21.4}, "CCSD(T) against ωB97M-V": {"on_each_member's_sign": {"agree": 2, "disagree": 0}, "on_each_pair's_order": {"agree": 1, "disagree": 0}, "mean_difference": 1.0, "mean_absolute_difference_as_percent_of_the_mean_size": 45.5, "mean_absolute_difference_in_changes_between_members_as_percent_of_their_mean_size": 35.7}}}, {"quantity": "the product's shortest bond from the centre to that ligand, in Å", "methods_and_checks": ["B3LYP-D4 in C-PCM water, with no outer waters. Each species' form was chosen by ωB97M-V, allowing for outer waters, and so needn't be its lowest without them, or in another method."], "members": [{"member": "n = 1", "note": "In [Cd(NO₃)(H₂O)₅]⁺.", "B3LYP-D4": 2.491}, {"member": "n = 2", "note": "In [Cd(NO₃)₂(H₂O)₄].", "B3LYP-D4": 2.443}]}]}